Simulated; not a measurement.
{"formula": "TiNI", "space_group": "Pmmn", "property": "a calculation that gave no result", "of": {"calculation": "the study of a defect in DD-RSH-CAM", "settings": {"put": "vacancy", "on": "I"}}, "method": {"name": "the study of a defect in DD-RSH-CAM, for the crystal as relaxed in r²SCAN+rVV10", "program": "dft"}, "caution": "The crystal's structure or ground state is in some doubt; see the notes after the results.", "structure": {"origin_choice": 2, "cell": {"a": 3.521, "b": 3.928, "c": 9.026}, "sites": [["Ti", "2a", 0.25, 0.25, 0.0777], ["N", "2b", 0.25, 0.75, 0.0342], ["I", "2b", 0.25, 0.75, 0.6796]], "relaxed_in": "r²SCAN+rVV10", "starting_structure": "a measured one from the Crystallography Open Database"}, "ground_state": {"method": "r²SCAN+rVV10", "program": "dft", "energy_above_hull_meV_per_atom": 0, "magnetic_order": "none"}, "notes_on_the_results": {"notes": ["In r²SCAN the crystal has almost no gap, so it has no permittivity from which to take a share of exact exchange.", "The remaining notes are on the crystal's structure and ground state.", "In r²SCAN+rVV10, a gap as narrow as this crystal's is often half the real one, or less."]}}